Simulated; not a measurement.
{"material": "amorphous In₆₇Ga₁₇Al₁₆ oxide", "nominal_atomic_percent": {"Al": 6.4, "Ga": 6.8, "In": 26.8, "O": 60.0}, "how_its_cells_were_made": "The learned potential PET-MAD-S 1.6 cooled 6 melts of about 100 atoms (starting temperature 3100 to 3700 K) at 67 to 82 K/ps, with its pressure corrected to DFT's, to 45% of their starting temperature, and then to 300 K in a few ps. VASP, in r²SCAN+rVV10 without spin, then relaxed each glass's atoms and volume at 0 K. Springs kept the hot anions from pairing. So fast a quench leaves more disorder than a real glass has, and the composition may really crystallise or unmix.", "cell": "Number 6 of 6. One cell's values scatter about the glass's.", "atoms_in_the_cell": {"Al": 6, "Ga": 7, "In": 27, "O": 60}, "structure": {"method": "A learned potential's quench, last relaxed in r²SCAN+rVV10 by our DFT code.", "cubic_cell_side_angstrom": 10.654, "positions_angstrom": {"Al": [[7.93, 4.24, 1.71], [3.73, 1.33, 8.07], [6.56, 0.26, 8.21], [6.71, 3.0, 7.0], [0.65, 6.05, 8.45], [4.46, 9.91, 5.93]], "Ga": [[2.37, 8.87, 7.98], [10.33, 8.42, 6.13], [1.89, 3.35, 10.23], [5.1, 4.93, 2.11], [0.9, 7.71, 3.3], [6.21, 5.41, 4.72], [7.68, 2.7, 4.14]], "In": [[3.98, 10.0, 0.08], [3.28, 2.05, 1.86], [9.25, 8.49, 8.7], [5.96, 8.06, 8.86], [9.65, 5.47, 3.95], [9.11, 3.04, 9.41], [4.42, 2.51, 4.89], [8.31, 0.3, 0.06], [0.65, 0.69, 8.67], [3.27, 6.71, 6.03], [3.17, 6.71, 10.3], [9.84, 6.58, 0.88], [1.12, 3.46, 6.44], [3.8, 8.01, 2.87], [5.59, 2.36, 10.34], [7.05, 8.09, 5.84], [1.41, 0.32, 4.41], [8.72, 5.3, 6.98], [9.15, 9.93, 3.29], [9.13, 0.89, 6.17], [6.95, 5.48, 9.75], [0.96, 9.78, 1.11], [2.14, 4.86, 3.06], [10.41, 2.41, 1.8], [3.8, 4.38, 8.23], [6.96, 7.77, 2.07], [5.98, 10.58, 2.91]], "O": [[10.43, 7.3, 4.66], [0.56, 6.06, 2.36], [1.98, 9.22, 3.22], [7.01, 1.25, 6.83], [4.89, 5.87, 9.17], [6.08, 1.66, 4.0], [0.17, 0.55, 2.53], [8.33, 6.08, 2.23], [8.67, 1.14, 4.17], [2.55, 10.65, 8.57], [2.93, 4.62, 6.36], [2.46, 8.36, 0.72], [5.8, 9.45, 7.07], [5.58, 6.46, 3.16], [10.5, 7.08, 9.72], [7.43, 8.78, 3.91], [9.16, 3.66, 2.95], [8.66, 9.17, 6.69], [1.57, 3.4, 1.59], [10.17, 6.83, 7.22], [0.51, 9.25, 7.68], [3.97, 8.46, 9.23], [4.75, 9.53, 4.26], [2.39, 0.57, 0.66], [4.0, 3.81, 3.14], [5.37, 6.72, 5.87], [0.69, 1.48, 6.11], [7.69, 10.0, 1.73], [4.02, 0.93, 6.35], [7.26, 1.59, 9.45], [3.09, 8.85, 6.27], [5.67, 3.92, 5.81], [8.52, 2.31, 0.9], [7.54, 4.07, 8.26], [10.51, 4.42, 7.93], [2.42, 2.62, 8.31], [10.42, 9.9, 4.99], [1.9, 5.11, 9.57], [5.08, 1.04, 1.28], [2.59, 6.74, 4.05], [10.16, 10.08, 10.16], [6.28, 4.23, 0.76], [7.56, 6.93, 8.07], [9.5, 1.41, 8.12], [2.17, 6.96, 7.92], [2.88, 1.57, 3.84], [8.82, 4.77, 0.07], [7.93, 6.08, 5.2], [5.14, 8.94, 1.59], [5.13, 2.79, 8.12], [6.99, 7.33, 0.03], [4.97, 0.47, 9.11], [8.24, 3.34, 5.86], [3.71, 3.19, 0.01], [3.61, 5.93, 1.52], [7.44, 9.64, 9.18], [0.34, 2.34, 10.2], [10.19, 8.45, 2.03], [0.71, 4.35, 4.59], [6.77, 4.18, 3.26]]}}, "density": {"method": "The volume that VASP's r²SCAN+rVV10 gave after the learned potential's quench.", "known_error": "It was 4% from the measured density (root mean square) in 45 oxide glasses and dense films.", "g_per_cm3": 6.47}, "thermal_conductivity": {"method": "Calculated by the harmonic theory of Allen and Feldman, in r²SCAN+rVV10 without spin, by our plane-wave PAW DFT code. That relaxed the cell's atoms again at its volume, to 0.003 eV/Å, and found its force constants by perturbation theory, at 500 eV and Γ. They were interpolated to 4×4×4 wavevectors, with the long-ranged forces of the Born charges. A mode's diffusivity sums its couplings to the others by the heat flux, and we gave that sum's delta function a Gaussian's standard deviation of 1.1 meV, which is four spacings of the lower half of the modes. The modes have Bose–Einstein statistics, and the structure is frozen at every temperature. Anharmonicity, the long free paths of sound waves, any electrons' heat and a film's interfaces are left out.", "known_error": "It usually reads low, and it failed its check on films. For about 55 bulk oxide glasses at room temperature, it gave a median 0.8 of the measured value, and 0.65 to 1.1 for eight in ten. About a quarter of those were measured as diffusivities, which we multiplied by our own heat capacities. For 19 oxide and nitride films the median was 0.8 too, but that range was 0.5 to 1.6, and it predicted the changes between one laboratory's films no better than assuming none. In–Zn and In–Ga–Zn oxides read 0.45 to 0.75, and no oxide of Hf or Zr could be checked. Other temperatures are nearly unchecked, and the cold values can be much lower still, as Si₃N₄'s was at 100 K.", "at_300_k_w_per_m_k": 0.848, "along_x_y_and_z_at_300_k_w_per_m_k": [0.841, 0.878, 0.826], "by_temperature_w_per_m_k": {"100 K": 0.439, "150 K": 0.598, "200 K": 0.712, "250 K": 0.792, "300 K": 0.848, "400 K": 0.917, "500 K": 0.954, "600 K": 0.976}}, "dielectric_response": {"method": "Perturbation theory in r²SCAN+rVV10 by our DFT code, on a shifted 2×2×2 mesh, with the ions' part from the harmonic modes at Γ. One soft mode can dominate that part in a cell.", "known_error": "These weren't themselves checked against measurements. In 356 oxide cells both constants were a median 2% above those of a method in VASP, whose static constant erred by about 25% against measured oxides. That one was 1.6 to 1.8 times too high for five of nine films with much La or Zr, and only 0.4 to 0.6 of the four highest measured constants, those of Nb₂O₅, SrTa₂O₆, LaLuO₃ and a bismuth borate.", "electronic_dielectric_constant": 4.23, "static_dielectric_constant": 16.8, "mean_born_charges_e": {"Al": 2.95, "Ga": 3.04, "In": 3.29, "O": -2.13}}, "run_times": ["r²SCAN+rVV10 relaxation, perturbation theory with a field and Allen–Feldman sums in our DFT code (100 atoms): 533 s on 16 vCPUs (AMD EPYC)."]}